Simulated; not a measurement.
{"material": "amorphous SiO₂/largely crystalline HfO₂ with an oxide layer of 75% Ge and 25% Al", "family": "dipole layers between amorphous silica and largely crystalline hafnia", "design": {"dopant": "Ge", "codopant": "Al", "share": 25}, "added_cations_1e14_per_cm2": {"Al": 1.81, "Ge": 5.44}, "method": "Learned potentials made this structure. NEP89 quenched the two films, and PET-MAD relaxed them, and then, with every mass set to 25 u, melted the middle of the stack at 5000 K, held it at 3200 K for 4.5 ps, cooled it to 1400 K in 9 ps and then to 100 K, and relaxed it. r²SCAN at 500 eV (PAW, Γ point, dipole correction) then relaxed it for up to 12 steps, towards 0.12 eV/Å. Atoms tagged 0 stayed where the potentials put them, and those tagged 2 moved as one body. The undoped stacks' and crystalline oxides' values were calculated beforehand in the DFT code, with the same PAW files. A threshold shift is the vacuum step of a blank, which is the same stack with a layer of HfO₂, less this stack's.", "check_against_measurements": "This method missed its check: for six elements, differences between mean shifts were 0.32 V off, where 0.25 was allowed and predicting no change gives 0.44. That supports a large change's direction, and not its size. The other quantities are unchecked. Measured with Al alone, in other stacks: +40 mV for each 10¹⁴/cm² (Suarez-Segovia et al., IEEE Electron Device Letters), and +0.12 V for 0.56 nm of its oxide (Zheng et al., IEEE Transactions on Electron Devices, 2022). No measured shift was compared for Ge.", "limits": "There is no silicon channel, gate metal or fixed charge, and the layer was put at the interface by hand. The potentials have no explicit long-range electrostatics. PET-MAD's energies favour large dipoles more than r²SCAN's do, so it probably exaggerates differences between layers. The slab's free faces can set its gap. The melt's height is fixed by an assumed volume for each oxide, which the added thickness mostly repeats.", "note": "This is one small glass. Its step scatters from glass to glass by 0.6 to 1.2 V, depending on the layer, so only the mean of many is a prediction. A state's shares are as the DFT code divides it among the atoms, and another division would give other shares.", "zero_of_the_shifts": "The blank only adds HfO₂ to HfO₂, which should shift nothing, yet its vacuum step lies 0.26 ± 0.05 V from that of the stack with no layer, for an unknown cause. So the zero of these shifts is unsure by about that much, and those from the blank were mostly more negative than the measured ones.", "threshold_shift_of_all_cells_V": {"mean": 0.017, "standard_error": 0.077, "cells": 126, "mean_from_the_stack_with_no_layer": 0.277}, "r2SCAN": {"vacuum_step_hafnia_less_silica_eV": -1.084, "slab_gap_eV": 4.179, "highest_filled_state_shares": {"O": 0.95, "Si": 0.0, "Hf": 0.03, "Ge": 0.0, "Al": 0.01}, "lowest_empty_state_shares": {"O": 0.62, "Si": 0.07, "Hf": 0.06, "Ge": 0.24, "Al": 0.01}, "threshold_shift_V": -0.524, "largest_force_left_eV_per_angstrom": 0.1, "dopants": {"Al": {"effective_coordination_number": 3.85, "oxygen_bond_angstrom": 1.794, "share_of_its_oxygens_on_Si": 0.12, "share_of_its_oxygens_on_Hf": 0.62}, "Ge": {"effective_coordination_number": 3.93, "oxygen_bond_angstrom": 1.746, "share_of_its_oxygens_on_Si": 0.52, "share_of_its_oxygens_on_Hf": 0.33}}, "Si_O_Si_bridges": 42, "oxygens_on_one_Si": 12, "O_O_bonds": 0}, "structure_from_the_learned_potentials": {"cell_angstrom": [10.5, 10.5, 29.0], "elements": "O O O Si O Si O Si O O O Si Si O Si O Si O O Si O O O Si Si O O O Si Si O Si O Si O Si O Si O Si O O Si O Si O O O O Si O O O O O O O O O O Si O Si O Si O O O O O Si O Hf Hf O Hf O O O O O O Hf O Hf Hf O Hf O Hf O O O O O Hf Hf Hf O O Hf O Hf O O O O Hf Hf O O O Hf O O O Hf O O Hf O O O Hf O O O O O O Hf O Hf O O O Hf O O Hf O O Hf O Ge Ge Ge O O O O O O Ge O Ge O O O O Al O O Ge O Al O", "tags": "11101001101000111110100100000011100101010110010010110101001111001000111022211212212212111122111211121212112121212212112221222121211121221212122111111111111111111111111", "positions_angstrom": [[2.662, 5.962, 10.088], [9.998, 2.965, 11.567], [4.416, 0.42, 9.927], [3.048, 6.274, 8.56], [6.138, 4.325, 12.0], [3.704, 4.766, 6.094], [3.866, 1.414, 7.605], [3.297, 10.236, 10.914], [8.692, 7.806, 10.869], [5.513, 8.206, 5.48], [4.441, 5.094, 14.017], [8.765, 9.824, 6.412], [5.03, 0.634, 8.422], [2.208, 0.648, 5.656], [9.458, 6.762, 11.858], [2.028, 4.348, 15.382], [5.687, 7.332, 9.111], [6.372, 8.637, 9.79], [8.692, 1.576, 9.88], [8.962, 6.721, 6.604], [2.29, 5.488, 12.732], [8.94, 5.704, 7.883], [10.147, 10.12, 5.568], [1.732, 5.33, 11.225], [7.987, 1.631, 8.399], [7.657, 6.452, 5.633], [0.04, 3.918, 9.041], [5.44, 9.821, 7.53], [5.764, 9.775, 5.923], [8.961, 4.293, 8.68], [9.786, 7.557, 13.25], [7.101, 5.174, 11.015], [2.464, 0.638, 12.015], [3.611, 1.467, 6.004], [2.461, 5.691, 5.492], [1.548, 5.306, 14.179], [8.666, 0.412, 7.602], [9.208, 0.291, 10.758], [1.766, 6.825, 7.738], [0.944, 10.369, 9.184], [6.324, 6.992, 7.677], [7.92, 4.348, 9.907], [1.095, 0.486, 12.906], [6.371, 1.542, 8.472], [6.106, 6.777, 6.072], [7.811, 10.203, 11.284], [8.414, 3.063, 7.75], [5.112, 5.533, 5.668], [2.147, 9.627, 9.964], [1.471, 6.856, 6.129], [6.099, 6.178, 10.207], [10.014, 9.847, 9.716], [4.819, 0.511, 5.328], [1.786, 3.733, 10.891], [8.879, 8.308, 7.009], [4.01, 9.055, 11.755], [3.632, 4.993, 7.715], [3.628, 3.132, 5.682], [0.269, 6.097, 11.17], [0.974, 1.492, 9.579], [7.344, 8.682, 11.091], [9.851, 5.596, 16.783], [1.202, 9.896, 6.074], [1.726, 8.403, 5.595], [5.845, 4.345, 13.587], [1.096, 9.805, 7.679], [4.09, 7.516, 8.758], [7.354, 10.024, 5.596], [5.94, 2.834, 14.074], [0.907, 1.86, 13.757], [0.531, 2.933, 10.26], [10.402, 6.494, 5.862], [4.161, 9.399, 23.238], [9.418, 9.394, 23.25], [5.308, 0.646, 23.672], [2.512, 9.398, 19.387], [1.951, 4.126, 19.843], [0.382, 2.394, 21.854], [2.119, 2.855, 17.604], [5.633, 5.898, 21.853], [5.304, 4.148, 23.667], [4.712, 5.464, 18.985], [4.157, 5.895, 23.238], [8.164, 2.394, 21.667], [5.759, 0.626, 18.275], [1.499, 0.646, 22.136], [9.702, 2.665, 17.486], [8.024, 5.784, 16.095], [6.837, 0.264, 19.958], [8.438, 5.991, 19.624], [0.384, 9.396, 21.855], [8.159, 5.897, 21.666], [1.719, 0.707, 20.056], [10.201, 8.37, 16.0], [7.226, 4.184, 19.973], [1.494, 7.644, 22.132], [5.879, 4.017, 18.06], [2.926, 2.218, 19.418], [7.048, 7.63, 19.964], [2.868, 0.65, 23.611], [8.223, 2.066, 16.154], [0.061, 7.64, 23.665], [2.861, 6.062, 19.543], [5.303, 7.646, 23.669], [1.518, 6.836, 14.789], [5.744, 9.233, 17.711], [8.122, 0.646, 23.629], [5.639, 7.42, 18.337], [4.158, 2.395, 23.24], [6.193, 1.173, 16.218], [2.907, 5.892, 21.649], [8.295, 9.928, 17.681], [1.495, 4.144, 22.133], [2.912, 9.407, 21.65], [4.869, 2.544, 19.086], [5.639, 9.399, 21.858], [8.699, 2.567, 19.507], [4.557, 8.013, 14.33], [2.864, 4.147, 23.606], [9.416, 2.391, 23.25], [0.379, 5.893, 21.85], [3.935, 7.874, 19.245], [8.118, 7.646, 23.623], [6.749, 4.146, 22.149], [0.061, 4.143, 23.668], [7.266, 2.19, 18.184], [2.911, 2.394, 21.649], [8.831, 2.843, 14.408], [2.865, 7.648, 23.601], [9.476, 0.766, 19.818], [8.55, 9.58, 19.6], [6.747, 5.595, 14.344], [9.413, 5.892, 23.249], [9.536, 7.624, 18.915], [8.118, 4.145, 23.623], [8.168, 9.404, 21.668], [0.564, 4.23, 17.832], [0.065, 0.643, 23.67], [5.205, 6.505, 16.557], [6.753, 0.647, 22.153], [1.627, 7.608, 20.138], [5.638, 2.396, 21.859], [6.748, 7.647, 22.15], [1.508, 6.093, 17.986], [10.165, 3.052, 13.336], [5.15, 1.442, 14.816], [8.546, 9.251, 16.096], [9.783, 4.397, 19.422], [4.6, 3.747, 16.658], [5.417, 0.178, 13.633], [7.649, 7.79, 15.805], [0.074, 4.725, 13.744], [3.783, 0.365, 18.664], [0.469, 8.164, 14.388], [6.565, 8.266, 12.456], [5.14, 6.478, 14.868], [1.211, 9.63, 13.828], [8.258, 5.688, 12.051], [7.323, 3.951, 16.413], [8.676, 0.224, 15.221], [3.091, 3.148, 16.098], [7.259, 5.945, 17.986], [1.372, 8.97, 17.912], [5.138, 9.07, 13.078], [10.228, 0.38, 12.019], [0.404, 7.536, 17.694], [3.499, 1.705, 15.183]]}, "structure_after_r2SCAN": {"cell_angstrom": [10.5, 10.5, 29.0], "elements": "O O O Si O Si O Si O O O Si Si O Si O Si O O Si O O O Si Si O O O Si Si O Si O Si O Si O Si O Si O O Si O Si O O O O Si O O O O O O O O O O Si O Si O Si O O O O O Si O Hf Hf O Hf O O O O O O Hf O Hf Hf O Hf O Hf O O O O O Hf Hf Hf O O Hf O Hf O O O O Hf Hf O O O Hf O O O Hf O O Hf O O O Hf O O O O O O Hf O Hf O O O Hf O O Hf O O Hf O Ge Ge Ge O O O O O O Ge O Ge O O O O Al O O Ge O Al O", "tags": "11101001101000111110100100000011100101010110010010110101001111001000111022211212212212111122111211121212112121212212112221222121211121221212122111111111111111111111111", "positions_angstrom": [[2.679, 5.945, 10.085], [10.056, 2.914, 11.498], [4.429, 0.374, 9.915], [3.048, 6.274, 8.56], [6.12, 4.172, 11.846], [3.704, 4.766, 6.094], [3.866, 1.414, 7.605], [3.325, 10.142, 10.873], [8.726, 7.698, 10.76], [5.513, 8.206, 5.48], [4.41, 4.716, 13.894], [8.765, 9.824, 6.412], [5.03, 0.634, 8.422], [2.208, 0.648, 5.656], [9.47, 6.663, 11.772], [2.024, 4.182, 15.309], [5.685, 7.324, 9.107], [6.41, 8.62, 9.76], [8.66, 1.52, 9.893], [8.962, 6.721, 6.604], [2.27, 5.391, 12.699], [8.94, 5.704, 7.883], [10.147, 10.12, 5.568], [1.748, 5.252, 11.18], [7.987, 1.631, 8.399], [7.657, 6.452, 5.633], [0.04, 3.918, 9.041], [5.44, 9.821, 7.53], [5.764, 9.775, 5.923], [8.961, 4.293, 8.68], [9.862, 7.478, 13.128], [7.077, 5.131, 10.977], [2.544, 0.55, 11.995], [3.611, 1.467, 6.004], [2.461, 5.691, 5.492], [1.531, 5.187, 14.139], [8.666, 0.412, 7.602], [9.223, 0.249, 10.764], [1.766, 6.825, 7.738], [0.942, 10.336, 9.18], [6.324, 6.992, 7.677], [7.918, 4.324, 9.883], [1.168, 0.408, 12.872], [6.371, 1.542, 8.472], [6.106, 6.777, 6.072], [7.879, 10.094, 11.339], [8.414, 3.063, 7.75], [5.112, 5.533, 5.668], [2.138, 9.581, 9.946], [1.471, 6.856, 6.129], [6.078, 6.147, 10.183], [10.015, 9.813, 9.705], [4.819, 0.511, 5.328], [1.858, 3.666, 10.813], [8.879, 8.308, 7.009], [4.013, 8.886, 11.62], [3.632, 4.993, 7.715], [3.628, 3.132, 5.682], [0.264, 5.958, 11.104], [0.987, 1.462, 9.518], [7.403, 8.593, 11.044], [9.951, 5.374, 16.587], [1.202, 9.896, 6.074], [1.726, 8.403, 5.595], [5.835, 4.046, 13.423], [1.096, 9.805, 7.679], [4.09, 7.516, 8.758], [7.354, 10.024, 5.596], [6.009, 2.512, 13.799], [0.985, 1.797, 13.705], [0.576, 2.898, 10.2], [10.402, 6.494, 5.862], [4.331, 9.125, 22.967], [9.588, 9.12, 22.979], [5.478, 0.372, 23.401], [2.657, 9.12, 19.108], [2.097, 3.851, 19.579], [0.552, 2.12, 21.582], [2.223, 2.554, 17.362], [5.804, 5.624, 21.582], [5.474, 3.875, 23.396], [4.861, 5.195, 18.777], [4.327, 5.621, 22.966], [8.334, 2.12, 21.396], [5.9, 0.344, 18.052], [1.669, 0.372, 21.864], [9.815, 2.415, 17.219], [8.145, 5.508, 15.836], [6.995, 0.003, 19.721], [8.572, 5.718, 19.34], [0.555, 9.122, 21.584], [8.329, 5.624, 21.395], [1.86, 0.422, 19.786], [10.21, 8.198, 15.859], [7.373, 3.923, 19.697], [1.664, 7.371, 21.86], [5.984, 3.749, 17.83], [3.063, 1.933, 19.159], [7.199, 7.361, 19.705], [3.038, 0.377, 23.34], [8.3, 1.788, 15.958], [0.231, 7.366, 23.394], [3.003, 5.792, 19.289], [5.474, 7.372, 23.397], [1.532, 6.71, 14.754], [5.837, 8.962, 17.449], [8.292, 0.372, 23.357], [5.766, 7.165, 18.105], [4.328, 2.121, 22.969], [6.239, 0.958, 16.021], [3.077, 5.618, 21.377], [8.323, 9.727, 17.441], [1.665, 3.87, 21.862], [3.083, 9.133, 21.379], [5.006, 2.263, 18.836], [5.809, 9.125, 21.587], [8.844, 2.302, 19.252], [4.477, 7.602, 14.048], [3.034, 3.873, 23.335], [9.586, 2.118, 22.979], [0.549, 5.619, 21.579], [4.079, 7.602, 19.037], [8.289, 7.372, 23.352], [6.919, 3.872, 21.878], [0.231, 3.869, 23.396], [7.401, 1.915, 17.948], [3.081, 2.12, 21.378], [8.835, 2.647, 14.218], [3.035, 7.374, 23.329], [9.637, 0.498, 19.53], [8.71, 9.318, 19.346], [6.706, 5.294, 14.194], [9.583, 5.618, 22.978], [9.666, 7.388, 18.666], [8.288, 3.871, 23.352], [8.338, 9.13, 21.396], [0.709, 3.968, 17.576], [0.235, 0.369, 23.399], [5.151, 6.272, 16.383], [6.923, 0.373, 21.881], [1.76, 7.34, 19.866], [5.808, 2.122, 21.588], [6.918, 7.373, 21.879], [1.63, 5.822, 17.75], [10.209, 2.936, 13.249], [5.192, 1.189, 14.629], [8.531, 8.997, 15.869], [9.922, 4.132, 19.173], [4.676, 3.519, 16.434], [5.434, -0.162, 13.564], [7.681, 7.505, 15.573], [0.049, 4.617, 13.72], [3.927, 0.092, 18.419], [0.531, 8.063, 14.288], [6.611, 8.068, 12.359], [5.108, 6.135, 14.71], [1.287, 9.532, 13.76], [8.241, 5.629, 12.021], [7.417, 3.695, 16.204], [8.68, -0.042, 14.968], [3.164, 2.938, 15.876], [7.367, 5.704, 17.707], [1.564, 8.659, 17.608], [5.126, 8.77, 12.947], [10.295, 0.342, 11.986], [0.529, 7.266, 17.449], [3.539, 1.52, 14.92]]}, "run_times": ["melt and quench of 2 cells with the learned potential PET-MAD, 64 runs (167 atoms): 1,915 to 5,042 s each on 4 vCPUs (AMD EPYC, Intel Xeon).", "r²SCAN relaxation, 128 runs (167 atoms): 102 to 1,306 s each on 16 vCPUs (AMD EPYC, Intel Xeon).", "HSE06 single point, 4 runs (167 atoms): 376 to 426 s each on 16 vCPUs (AMD EPYC)."]}